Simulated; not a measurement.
{"formula": "RuGe2", "space_group": "C2/m", "property": "Mössbauer parameters", "of": {"nucleus": "99Ru"}, "method": {"name": "r²SCAN", "program": "dft", "known_error": "In our tests its isomer shifts missed 11 measured ones by 0.06 mm/s on average, of a range of 1.9."}, "notes": ["The parameters are for atoms at rest. Velocities are for the γ ray of 89.4 keV. The coupling is eQVzz, for the excited level's tabulated quadrupole moment Q of +231 mb (Stone, IAEA, INDC(NDS)-0833, 2021).", "The isomer shift is against Ru metal, from the density at the nucleus by a straight line that is fitted to the measured shifts of 11 sites. Four of those are complex ions, which we calculated in salts of our own choice. We haven't compared this nucleus's calculated couplings with measured ones.", "The remaining notes are on the crystal's structure and ground state.", "In an intermetallic compound, boride, carbide or silicide of a transition metal, the gap in r²SCAN can be too wide as well as too narrow."], "structure": {"cell": {"a": 8.765, "b": 3.176, "c": 7.358, "beta": 109.95}, "sites": [["Ru", "4i", 0.1424, 0, 0.2077], ["Ge", "4i", 0.1545, 0, 0.8591], ["Ge", "4i", 0.3778, 0, 0.5407]], "relaxed_in": "r²SCAN", "starting_structure": "a calculated one from the Alexandria database"}, "values": {"sites": {"Ru": {"isomer_shift_mm_per_s": -0.45, "quadrupole_coupling_mm_per_s": 0.64, "Vzz_1e21_V_per_m2": 8.2, "asymmetry": 0.77, "Vzz_axis": "along b"}}}, "ground_state": {"method": "r²SCAN", "program": "dft", "energy_above_hull_meV_per_atom": 86, "magnetic_order": "none"}, "notes_on_the_results": {"notes": ["By Löwdin's projections, Ru's d orbitals hold 7.44 electrons, and dxy + dx²−y² − (dxz + dyz)/2 − dz² is +0.04, with z along the axis of Vzz. These counts move charge from anions to cations, so they compare only between sites with like neighbours, and to about 0.03 electron. A positive imbalance makes Vzz more positive, but uneven p orbitals, which aren't counted, often outweigh it.", "The remaining notes are on the crystal's structure and ground state.", "Another structure of this formula, one built by analogy with a form of OsGe₂, in space group C2/m too but with its atoms arranged differently, lies 40 meV per atom below the crystal."]}, "run_times": {"this_property": ["r²SCAN single point with electric field gradients (6 atoms, 400 k-points): 14 s on 4 vCPUs (AMD EPYC).", "r²SCAN single point (6 atoms, 400 k-points): 11 s on 4 vCPUs (AMD EPYC).", "Together these used 1.7 vCPU-minutes."]}}